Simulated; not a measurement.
{"film": "RhAl", "face": "RhAl(110)", "precursor": "Rh(acac)3", "co_reactants": ["AlCl3", "H2"], "abbreviations": {"Hacac": "acetylacetone (enol), C5H8O2", "acac": "acetylacetonate, C5H7O2"}, "about": "A calculated cycle of thermal atomic layer deposition (ALD), in growth on one face of the film itself, so it says nothing of nucleation on another material. Its values are calculated, and use a measurement only where they say so. The precursor and the process may never have been tried, and volatility wasn't calculated. * marks an adsorbed species, (g) a gas and (s) a solid. Formulas show which atoms are joined, and no multiple bonds.", "caveat": "In rev-vdW-DF2's tests of this slab with Cl, CO and an adatom, a finer k-mesh than the energies' moved an energy of adsorption by up to 0.04 eV (2.3%), a wider cell (where the site was the same) by 0.009 eV (0.5%), and more held layers by 0.06 eV (3.7%), where the percentages are of those energies' mean size.", "series": ["Thermal ALD on RhAl(110) with AlCl3 and then H2, in which the metal's precursor changes", "Thermal ALD on RhAl(110) from Rh(acac)3, in which the co-reactant changes", "Thermal ALD from Rh(acac)3 and AlCl3 and then H2, in which the film or its face changes"], "conditions": "Rh(acac)3 at 10 Pa for 2 s, then AlCl3 at 100 Pa for 10 s, then H2 at 100 Pa for 10 s, each followed by 5 s in vacuum. Single AlCl3 units are in equilibrium with larger molecules, which are taken to land as such units with no barrier.", "method": {"slab": "The slab was cut from the crystal at rev-vdW-DF2's lattice (a = 2.990 Å), and is 6.4 Å thick, with its lowest 50% of atoms held and Al and Rh outermost. In rev-vdW-DF2 it had the lowest surface energy of 8 endings of 5 low-index faces that aren't polar, each in its smallest cell, at chemical potentials midway between those of the film's equilibria with its two neighbouring solids.", "dft": "Plane-wave PAW DFT in our DFT code. Each adsorbed fragment and each step was calculated alone on a slab about 11 to 14 Å wide. Learned potentials proposed poses and paths, and rev-vdW-DF2 gave the structures and the adsorbates' harmonic vibrations. r²SCAN+rVV10, optB88-vdW and RPBE are single points on those. optB88-vdW is close kin to rev-vdW-DF2, so their agreement shows little. RPBE has no dispersion, and can leave a molecule unbound on those structures, which acts as a false barrier to its landing, so its kinetics means little for bulky precursors.", "network": "The steps were listed by rule: the loss of each ligand, the scissions of small fragments, chosen transfers of H and of ligands, and the ways to volatile products. A step outside that list may be faster. A metal complex or silane that any of our cycles doses is taken only in the pose in which it lands, even where a step makes it on the face. Some have a form that is lower by 0.2 to about 2 eV, so such a step can be far too slow. A larger ligand breaks down only by the one or two routes that a rough search with the learned potential PET-MAD found easiest, and takes H in one order. That choice matters: for one Ru precursor, adding other cycles' carbon fragments cut the growth 7 to 600 times, and the precursor's own deposition thousands of times. The co-reactant by itself runs on all this cycle's steps, which depend on the precursor's ligands, so its own deposit, and whether growth counts as self-limited, can differ greatly between cycles on one face.", "rates": "Harmonic transition-state theory, on the adsorbates' own modes less a saddle's lowest, with those under 50 cm⁻¹ raised to that, and ideal gases with their full entropy. There's no tunnelling, and equivalent paths count once. Diffusion and a molecule's landing in its adsorbed state are assumed to have no barrier. An atom joins or leaves a solid, with no barrier, as a bare adatom. On a flat face a lone one usually lies well above the solid, so the last ligand may leave more easily at a real step or island. A metal atom can also do so with one of the face's O, as at a kink, and in a further run with one halogen. Either can give etching, which may or may not be real. Where DFT's layers of a compound film's own elements, or of Al or Zn, gather into islands, atoms also pass straight between those and the solids, which can speed etching as well as growth, though a step's values are a lone adatom's. Other atoms first have to leave theirs.", "simulation": "Our own mean-field rate equations, with 15 sites a nm² and nothing fitted to measurements, ran from the clean face for up to 100 cycles. Residues can go on building up for thousands, so even a growth that isn't marked as still changing may later fall, or stop. By-products never return, one with a metal, Si or B but no C or H leaves no faster than its vapour pressure in that functional allows (where it isn't also a reactant, and the calculated solids and 100 Pa of O2 can make it up; RPBE's is often many powers of ten above the others', and can give false etching), and the face keeps its structure. In a cycle, residues stay on top and block the face, and a solid that their chemical potentials favour is only noted. The precursor was also run by itself, on the steps that all its cycles on this face share, and once more with its metal's carbides, nitrides, oxides and phosphides free to grow and one atomic layer of the film within reach. Any carbon of its own can also become graphite, with no barrier, in a third such run, and in no other. In those three its own O, and its N except on a nitride, are crowded as its other fragments are. No other solid has a surface of its own, so the model can miss the growth of an oxide that ends a real window. The cycles ended sooner only where they repeated exactly, or were very slow to integrate. Any others are marked as still changing if their deposit varied by over 5% plus 0.005 atoms a nm² in the last 30, unless they swing. A swing's mean can depend on the time steps. The metal and each calculated compound of the film's two elements can grow, with no barrier to nucleation or to mixing, though a bare metal atom reaches a compound only through its pure solid, and one atomic layer of the earlier film can react in each cycle, or in the whole of a reactant's run by itself. Many windows rest on that depth. Bare foreign adatoms that are under 1e-20 a site name no solid, unless the face also holds islands of them, or bare carbon chains. A gas whose solids weren't calculated is assumed to have another halide's vapour pressure: RhCl3 takes RhI3's. In rev-vdW-DF2 at 300 °C, 37 pairs of one metal's like chlorides, bromides and iodides, of which at least one was under 100 Pa, differed by a mean 0.8 powers of ten (6% of the free energy of vaporisation), and Mo's and Rh's fluorides by up to 4.", "crowding": "A fragment's binding weakens as in DFT's layers of it, or of one with the same two or more atoms other than H, and steeply beyond the densest, which a small cell can make too sharp for a large ligand. Any other, and NH3, is raised by the layer's spreading pressure times its van der Waals footprint, and if it's volatile by at most its binding. Any attraction in DFT's layers is left out, unless single atoms gather into islands. A gas with a calculated vapour pressure counts as volatile above 1e-4 Pa, a sharp switch that can itself start or stop the growth. Only this cycle's own layers lend their curves, so another cycle on this face may crowd the same fragment differently. A molecule that may lie on top of the layer takes almost no room, so one that evaporates slowly can pile up past a layer. A metal complex's saddle is raised as its reactants are, and any other by the mean of its two sides. There are no hydrogen bonds between unlike species, so NH3 and H2O are hindered too much. In 5678 of our rev-vdW-DF2 calculations of a fragment or a saddle in a layer of another, made after this rule was chosen, the mean rise was 0.52 eV, and 0.80 eV by this rule, whose mean error was 0.50 eV (77% of the rises' mean size). 40% of those layers were of O, CO, Cl or F, and 75% on pure metals. A full layer can jam, since a step's products need their whole size in it, which can give a false lack of growth. Growth can be very sensitive to those sizes: making one residue 7% smaller cut one cycle's a hundredfold, and giving fragments that differ only in H their own sizes, in place of one, moved some onsets by over 200 K, in several functionals alike. The model also assumes that H crowds only H, that bare metal atoms crowd only each other, that a co-reactant's own O, N, halogen, Si, B, Al or Zn species crowd only each other (but for O beside a halide or oxide precursor), and that all the rest crowd each other. In DFT's layers those groups do crowd each other. The assumption stands in for a real layer's defects and for reactions on top of it, so the groups' amounts can add up to more than a real face holds. One further run has a single group. Where a layer was calculated in two cells, and its lone fragment binds more strongly in the wider one than in the narrower, that gain is left out, as is any smaller repulsion."}, "checks_against_measurements": ["This model missed our pass mark against published processes (70% of each outcome right, and temperatures within 50 K, better than guessing their median and 75% in order). So did an earlier version, whose cases guided its changes. It ran at its own doses, on flat faces, and is fitted to no case, but wasn't built blind to any. Growth counted, self-limited or not, at any temperature that the paper tried, unless one foreign solid stayed favoured. The figures are rev-vdW-DF2's. Its new cases are too few for a pass. Of 6 processes that grew the metal, it grew it in 3, but all of those are just old cases with one more dose. In 6 that grew an oxide or a nitride, it grew no metal, but nothing else either. For 7 precursors, its temperatures of decomposition were a mean 219 K from the published ones (42% of the absolute temperature; +162 K with its sign), or 120 K (23%; +40 K) if their carbon can become graphite, against 85 K for guessing their median. Many of the published ones are only upper bounds, and one is disputed. On the old cases, which are no test of the changes, it grew the metal in 19 of the 24 that did (RPBE in 4, and rev-vdW-DF2 in 2 if every adsorbate crowds every other), and wrongly in 3 of the 11 that didn't. It was off by 78 K (16%; +58 K) in 18 lowest reported temperatures of growth, against 47 K for guessing, and by 267 K (50%; +255 K) in 8 of decomposition, or 126 K (24%; +37 K) with graphite, against 86 K. Temperatures outside 50 to 650 °C count as those ends, and without graphite 9 of the 15 precursors didn't decompose below 650 °C. Most of the processes that grew the metal burn the ligands of Ru, Rh or Ir, and none confirms the model's growth from a chloride, or of a silicide or an aluminide.", "Against the tabulated enthalpies of 26 whole reactions of 12 precursors (halides, carbonyls and RuO₄), for each molecule of precursor, the mean absolute error was 1.57 eV (47% of the mean size) in rev-vdW-DF2, 1.59 (47%) in r²SCAN+rVV10, 1.94 (57%) in optB88-vdW and 1.76 (52%) in RPBE. Every one was too far uphill in every method, so the methods' spread doesn't show this error. VASP repeated three of them in all but RPBE, and was a further 0.05 to 0.36 eV uphill (2% to 13% of the error). In rev-vdW-DF2, 93 differences between them of over 0.3 eV (5.1 on average) were 15% off, and 95% had the right sign. So rev-vdW-DF2 missed our pass mark (0.5 eV and 15%). For 3 that burn two precursors' ligands, the mean absolute error was 5.53 eV (8.9% of the mean size) in rev-vdW-DF2, 4.46 (7.1%) in r²SCAN+rVV10, 5.67 (9.1%) in optB88-vdW and 4.88 (7.8%) in RPBE. So rev-vdW-DF2 missed our pass mark (the same).", "Against 15 barriers of small molecules on Ru, Rh, Ir and NiAl, derived from measurements (three are those of functionals that match molecular beams, one of them RPBE), the mean absolute error was 0.41 eV (46% of the mean size) in rev-vdW-DF2, 0.50 (55%) in r²SCAN+rVV10, 0.35 (39%) in optB88-vdW and 0.16 (18%) in RPBE. On average rev-vdW-DF2 put the 7 from the gas 0.56 eV (77%) too low, the 5 splittings on the surface 0.29 eV (31%) too low and the 3 recombinations 0.28 eV (22%) too high. In rev-vdW-DF2, 29 differences between them of over 0.2 eV (0.87 on average) were 58% off, and 86% had the right sign. So rev-vdW-DF2 missed our pass mark (0.2 eV and 25%, with differences under 50% off and 85% right in sign). RPBE met it. Trends between faces are barely tested. No measured case had a halogen, a precursor or a large ligand, or was on Mo or a silicide.", "Against 9 binding energies of H, O and small molecules on Ru, Rh and Ir, derived from measurements, the mean absolute error was 0.33 eV (29% of the mean size) in rev-vdW-DF2, 0.49 (43%) in r²SCAN+rVV10, 0.33 (29%) in optB88-vdW and 0.29 (25%) in RPBE. In rev-vdW-DF2, all of them were too strong. RPBE's error is mostly that of NH₃ and two alkanes, which it binds too weakly or not at all. In rev-vdW-DF2, 7 differences between them of over 0.2 eV (0.61 on average) were 25% off, and 100% had the right sign. So rev-vdW-DF2 missed our pass mark (0.2 eV and 25%, with differences under 50% off and 85% right in sign). Trends between faces are barely tested. No measured case had a halogen, a precursor or a large ligand, or was on Mo or a compound."], "this_network": {"fragments": 88, "steps": {"with a saddle": 121, "with no saddle on their lowest proposed path": 3, "with an estimated top": 1, "dropped, since a fragment of theirs falls apart by itself": 1}, "layers": 15}, "how_steps_are_given": "Each functional's list is the reaction energy and the barrier (electronic, in eV), and log10 of the rate constant per second at 200, 300 and 400 °C. All are for the bare face, and count from reactants that lie apart, so crowding changes them. A rate is the constant times each reactant's coverage, and a landing's is for one site at its dose's pressure. The bonds and the prefactor are rev-vdW-DF2's, and the prefactor goes with the electronic barrier at 300 °C. The lists of fastest steps rank only scissions, chosen transfers and desorption, and not additions or most other reverse steps, which may be faster.", "cycle": {"simulation": "rev-vdW-DF2's at 450 °C", "outcome": "self-limited growth, with solid Al2O3 favoured", "its last cycle's balance for each Rh atom, to two figures, without traces but with side reactions, which an endless supply of gas can make huge": "Rh(acac)3(g) + 1.1 AlCl3(g) + 11 H2(g) → RhAl(s) + 0.14 AlCl(g) + 7.1 C2H4(g) + 0.75 CO(g) + 3.3 HCl(g) + 5.2 H2O(g)", "route": "One closed route along that cycle's net flows, for one unit of RhAl. Others run beside it, so its net reaction needn't be the balance.", "net": {"reaction": "Rh(acac)3(g) + AlCl3(g) + 12 H2(g) → RhAl(s) + 15/2 C2H4(g) + 3 HCl(g) + 6 H2O(g)", "electronic energy, and free energy at 200, 300 and 400 °C with each gas at 1 bar, in eV": {"rev-vdW-DF2": [1.81, -0.32, -1.02, -1.67], "r²SCAN+rVV10": [1.79, -0.34, -1.03, -1.69], "optB88-vdW": [2.37, 0.24, -0.46, -1.11], "RPBE": [-0.7, -2.83, -3.53, -4.18]}, "agreement": "The functionals agree on the sign at 300 °C, where they differ by up to 3.07 eV, or 203% of its mean size.", "by_other_methods": {"about": "Enthalpy at 298 K, partly from measurement. The gases and the solid's free atoms are in each method, in Gaussians, with rev-vdW-DF2's vibrations. The atoms condense by their elements' measured enthalpies of sublimation (CRC Handbook, 2000), and a compound forms from its elements in rev-vdW-DF2. It has no spin–orbit coupling, whose lowering of a heavy atom would put deposition further downhill. No rate or simulation uses it. Against the tabulated enthalpies of 12 reductions of gaseous halides and oxides by H₂, the mean absolute error was 0.46 eV (20% of the mean size) in ωB97M-V, 0.55 (23%) in ωB97M(2) and 0.35 (15%) in CCSD(T). So ωB97M-V missed our pass mark (0.5 eV and 15%). On the 26 reactions by which the slabs' methods were checked, the mean absolute error was 0.72 eV (21% of the mean size) in ωB97M-V, 0.85 (25%) in ωB97M(2) and 0.32 (9.4%) in CCSD(T). On the 3 that burn ligands, the mean absolute error was 1.68 eV (2.7% of the mean size) in ωB97M-V, 1.68 (2.7%) in ωB97M(2) and 0.32 (2.1%) in CCSD(T) (on the 1 that gave a value). No scored case had Rh or Ir.", "enthalpy_at_25_°C_eV": {"ωB97M-V": 1.02, "ωB97M(2)": 1.59}}}, "doses": [{"dose": "Rh(acac)3", "sum": "Rh(acac)3(g) + Al* → RhAl(s) + 21/2 H2(g) + 15/2 C2* + 6 O*", "steps": [{"step": "Rh(acac)3(g) → Rh(acac)3*", "rev-vdW-DF2": [-1.55, 0.0, 3.6, 3.6, 3.5], "r²SCAN+rVV10": [-2.05, 0.0, 3.6, 3.6, 3.5], "optB88-vdW": [-1.6, 0.0, 3.6, 3.6, 3.5], "RPBE": [1.96, 1.96, -26.7, -23.0, -20.4]}, {"step": "Rh(acac)3* → Rh(acac)2* + acac*", "note": "Its top is the highest of several saddles.", "rev-vdW-DF2": [-2.33, 2.8, 4.8, 6.3], "r²SCAN+rVV10": [-2.16, 1.18, 2.0, 4.2, 5.8], "optB88-vdW": [-2.41, 0.96, 4.4, 6.2, 7.4], "RPBE": [-1.94, 0.56, 8.6, 9.7, 10.4], "bonds_at_the_saddle": "Rh–O 2.09 Å", "log10_prefactor": 14.6}, {"step": "Rh(acac)2* → Rh(CH3C(O)CC(CH3)O)(acac)* + H*", "rev-vdW-DF2": [0.03, 0.63, 8.0, 8.9, 9.5], "r²SCAN+rVV10": [-0.04, 0.64, 7.9, 8.8, 9.4], "optB88-vdW": [0.15, 0.77, 6.5, 7.6, 8.4], "RPBE": [-0.37, 2.8, 4.6, 5.8], "bonds_at_the_saddle": "C–H 1.79 Å", "log10_prefactor": 14.4}, {"step": "Rh(CH3C(O)CC(CH3)O)(acac)* → Rh(acac)* + CH3C(O)CC(CH3)O*", "rev-vdW-DF2": [-0.26, 0.54, 7.8, 8.8, 9.5], "r²SCAN+rVV10": [-0.27, 0.51, 8.1, 9.1, 9.8], "optB88-vdW": [-0.25, 0.55, 7.7, 8.8, 9.5], "RPBE": [0.06, 0.65, 6.6, 7.9, 8.7], "bonds_at_the_saddle": "Rh–C 2.87 Å", "log10_prefactor": 13.6}, {"step": "Rh(acac)* → Rh(CH3C(O)CC(CH3)O)* + H*", "rev-vdW-DF2": [0.01, 0.67, 7.3, 8.3, 9.0], "r²SCAN+rVV10": [0.05, 0.75, 6.5, 7.6, 8.4], "optB88-vdW": [0.12, 0.8, 6.0, 7.2, 8.1], "RPBE": [-0.03, 0.62, 7.8, 8.7, 9.4], "bonds_at_the_saddle": "C–H 1.61 Å", "log10_prefactor": 14.2}, {"step": "Rh(CH3C(O)CC(CH3)O)* → Rh* + CH3C(O)CC(CH3)O*", "rev-vdW-DF2": [0.08, 0.19, 10.5, 11.0, 11.3], "r²SCAN+rVV10": [0.07, 0.21, 10.3, 10.8, 11.1], "optB88-vdW": [0.04, 0.09, 11.6, 11.9, 12.1], "RPBE": [-0.11, 0.05, 12.0, 12.2, 12.4], "bonds_at_the_saddle": "Rh–C 2.74 Å", "log10_prefactor": 12.7}, {"step": "acac* → CH3C(O)CC(CH3)O* + H*", "rev-vdW-DF2": [-0.16, 0.47, 10.0, 10.7, 11.2], "r²SCAN+rVV10": [-0.21, 0.5, 9.7, 10.4, 11.0], "optB88-vdW": [-0.14, 0.45, 10.2, 10.9, 11.4], "RPBE": [-0.39, 0.05, 13.0, 13.1, 13.1], "bonds_at_the_saddle": "C–H 1.57 Å", "log10_prefactor": 14.9}, {"step": "CH3C(O)CC(CH3)O* → CH3CCC(CH3)O* + O*", "times": "3", "rev-vdW-DF2": [-0.23, 0.72, 5.1, 6.3, 7.2], "r²SCAN+rVV10": [-0.25, 0.76, 4.7, 6.1, 7.0], "optB88-vdW": [-0.29, 0.68, 5.6, 6.8, 7.6], "RPBE": [-0.08, 1.01, 2.0, 3.8, 5.1], "bonds_at_the_saddle": "C–O 1.73 Å", "log10_prefactor": 12.7}, {"step": "CH3CCC(CH3)O* → CH3CCCCH3* + O*", "times": "3", "rev-vdW-DF2": [0.17, 1.02, 2.2, 4.0, 5.3], "r²SCAN+rVV10": [0.12, 1.05, 1.9, 3.8, 5.1], "optB88-vdW": [0.08, 0.99, 2.5, 4.3, 5.5], "RPBE": [0.4, 1.26, -0.4, 1.9, 3.5], "bonds_at_the_saddle": "C–O 1.97 Å", "log10_prefactor": 13.0}, {"step": "CH3CCCCH3* → CH3CCCCH2* + H*", "times": "3", "rev-vdW-DF2": [-0.05, 0.73, 6.1, 7.3, 8.1], "r²SCAN+rVV10": [-0.15, 0.72, 6.2, 7.3, 8.1], "optB88-vdW": [0.05, 0.82, 5.1, 6.4, 7.4], "RPBE": [-0.06, 0.9, 4.2, 5.7, 6.7], "bonds_at_the_saddle": "C–H 1.62 Å", "log10_prefactor": 13.6}, {"step": "CH3CCCCH2* → CH3CC* + CH2C*", "times": "3", "rev-vdW-DF2": [0.27, 1.35, -0.5, 2.0, 3.7], "r²SCAN+rVV10": [0.26, 1.41, -1.1, 1.5, 3.3], "optB88-vdW": [0.25, 1.31, 0.0, 2.4, 4.0], "RPBE": [0.48, 1.46, -1.6, 1.1, 2.9], "bonds_at_the_saddle": "C–C 1.91 Å", "log10_prefactor": 13.9}, {"step": "CH3CC* → CH2CC* + H*", "times": "3", "rev-vdW-DF2": [0.47, 1.2, 1.8, 3.7, 5.1], "r²SCAN+rVV10": [0.4, 1.27, 1.1, 3.1, 4.6], "optB88-vdW": [0.57, 1.27, 1.1, 3.1, 4.6], "RPBE": [0.62, 1.29, 0.9, 3.0, 4.5], "bonds_at_the_saddle": "C–H 1.75 Å", "log10_prefactor": 14.3}, {"step": "CH2CC* → CHCC* + H*", "times": "3", "rev-vdW-DF2": [0.36, 1.1, 2.5, 4.3, 5.6], "r²SCAN+rVV10": [0.34, 1.14, 2.1, 4.0, 5.4], "optB88-vdW": [0.37, 1.13, 2.2, 4.1, 5.4], "RPBE": [0.51, 1.24, 1.1, 3.1, 4.6], "bonds_at_the_saddle": "C–H 1.72 Å", "log10_prefactor": 14.0}, {"step": "CHCC* → C2* + CH*", "times": "3", "rev-vdW-DF2": [0.23, 1.34, -0.7, 1.7, 3.4], "r²SCAN+rVV10": [0.1, 1.37, -1.0, 1.4, 3.2], "optB88-vdW": [0.21, 1.44, -1.8, 0.8, 2.6], "RPBE": [0.3, 1.35, -0.8, 1.6, 3.3], "bonds_at_the_saddle": "C–C 2.03 Å", "log10_prefactor": 13.4}, {"step": "CH2C* → CHC* + H*", "times": "3", "rev-vdW-DF2": [-0.06, 0.96, 4.4, 6.0, 7.1], "r²SCAN+rVV10": [-0.22, 0.86, 5.6, 7.0, 7.9], "optB88-vdW": [0.02, 1.05, 3.5, 5.2, 6.4], "RPBE": [0.03, 1.05, 3.5, 5.2, 6.5], "bonds_at_the_saddle": "C–H 1.51 Å", "log10_prefactor": 14.5}, {"step": "CH* → C* + H*", "times": "3/2", "rev-vdW-DF2": [0.58, 1.42, -0.8, 1.6, 3.4], "r²SCAN+rVV10": [0.58, 1.48, -1.4, 1.1, 3.0], "optB88-vdW": [0.64, 1.49, -1.5, 1.1, 2.9], "RPBE": [0.75, 1.61, -2.8, 0.0, 2.0], "bonds_at_the_saddle": "C–H 1.70 Å", "log10_prefactor": 14.1}, {"step": "CH* + C* → CHC*", "times": "3/2", "rev-vdW-DF2": [-1.53, 0.65, 6.0, 7.2, 8.0], "r²SCAN+rVV10": [-1.55, 0.71, 5.3, 6.7, 7.6], "optB88-vdW": [-1.45, 0.75, 4.9, 6.3, 7.3], "RPBE": [-1.73, 0.49, 7.7, 8.6, 9.3], "bonds_at_the_saddle": "C–C 2.21 Å", "log10_prefactor": 12.9}, {"step": "CHC* → C2* + H*", "times": "9/2", "rev-vdW-DF2": [0.17, 1.2, 1.5, 3.6, 5.1], "r²SCAN+rVV10": [0.06, 1.19, 1.7, 3.7, 5.1], "optB88-vdW": [0.21, 1.26, 0.9, 3.1, 4.6], "RPBE": [0.25, 1.27, 0.8, 3.0, 4.6], "bonds_at_the_saddle": "C–H 1.57 Å", "log10_prefactor": 14.2}, {"step": "2 H* → H2*", "times": "21/2", "rev-vdW-DF2": [0.47, 0.48, 7.8, 8.9, 9.7], "r²SCAN+rVV10": [0.49, 0.49, 7.6, 8.8, 9.6], "optB88-vdW": [0.45, 0.48, 8.0, 9.1, 9.9], "RPBE": [0.43, 0.45, 8.3, 9.3, 10.0], "bonds_at_the_saddle": "H–H 1.18 Å", "log10_prefactor": 13.2}, {"step": "H2* → H2(g)", "times": "21/2", "rev-vdW-DF2": [0.52, 0.52, 9.4, 10.3, 10.9], "r²SCAN+rVV10": [0.71, 0.71, 7.3, 8.5, 9.4], "optB88-vdW": [0.41, 0.41, 10.5, 11.2, 11.6], "RPBE": [0.3, 0.3, 11.7, 12.1, 12.5], "log10_prefactor": 14.8}, {"step": "Rh* → Rh(s)", "reaction_energy_eV": {"rev-vdW-DF2": -1.04, "r²SCAN+rVV10": -1.07, "optB88-vdW": -0.93, "RPBE": -0.76}}, {"step": "2/5 Rh(s) + Al* → 1/5 Rh2Al5(s)", "times": "5/2", "reaction_energy_eV": {"rev-vdW-DF2": -0.42, "r²SCAN+rVV10": -0.54, "optB88-vdW": -0.41, "RPBE": -0.66}}, {"step": "1/3 Rh2Al5(s) → 2/3 RhAl(s) + Al*", "times": "3/2", "reaction_energy_eV": {"rev-vdW-DF2": -0.32, "r²SCAN+rVV10": -0.27, "optB88-vdW": -0.33, "RPBE": -0.08}}]}, {"dose": "AlCl3", "sum": "AlCl3(g) → AlCl* + 2 Cl*", "steps": [{"step": "AlCl3(g) → AlCl3*", "rev-vdW-DF2": [-1.94, 0.0, 4.0, 4.7, 4.8], "r²SCAN+rVV10": [-2.15, 0.0, 3.1, 4.2, 4.7], "optB88-vdW": [-1.94, 0.0, 3.8, 4.7, 4.8], "RPBE": [-0.94, 0.0, 4.8, 4.8, 4.8]}, {"step": "AlCl3* → AlCl2* + Cl*, with no saddle by assumption", "note": "Many starts of AlCl3* fell apart as they relaxed on the learned potential PET-MAD, so the simulation lets it split and rejoin with no saddle, beside any path that has one. DFT didn't test that.", "reaction_energy_eV": {"rev-vdW-DF2": -0.16, "r²SCAN+rVV10": -0.18, "optB88-vdW": -0.12, "RPBE": -0.13}}, {"step": "AlCl2* → AlCl* + Cl*", "rev-vdW-DF2": [-0.09, 0.13, 11.2, 11.4, 11.6], "r²SCAN+rVV10": [-0.19, 0.08, 11.7, 11.9, 12.0], "optB88-vdW": [-0.02, 0.17, 10.9, 11.2, 11.4], "RPBE": [0.03, 0.21, 10.4, 10.8, 11.1], "bonds_at_the_saddle": "Al–Cl 2.70 Å", "log10_prefactor": 12.6}]}, {"dose": "H2", "sum": "AlCl* + 45/2 H2(g) + 15/2 C2* + 2 Cl* + 6 O* → Al* + 15/2 C2H4(g) + 3 HCl(g) + 6 H2O(g)", "steps": [{"step": "H2(g) → H2*", "times": "45/2", "rev-vdW-DF2": [-0.52, 0.0, 5.8, 5.7, 5.7], "r²SCAN+rVV10": [-0.71, 0.0, 5.8, 5.7, 5.7], "optB88-vdW": [-0.41, 0.0, 5.8, 5.7, 5.7], "RPBE": [-0.3, 0.0, 5.8, 5.7, 5.7]}, {"step": "AlCl* → Al* + Cl*", "rev-vdW-DF2": [0.78, 0.94, 2.5, 4.2, 5.4], "r²SCAN+rVV10": [0.82, 1.05, 1.3, 3.3, 4.6], "optB88-vdW": [0.82, 0.96, 2.2, 4.0, 5.3], "RPBE": [1.17, 1.28, -1.1, 1.3, 2.9], "bonds_at_the_saddle": "Al–Cl 2.81 Å", "log10_prefactor": 12.5}, {"step": "H2* → 2 H*", "times": "45/2", "rev-vdW-DF2": [-0.47, 0.01, 13.0, 13.1, 13.1], "r²SCAN+rVV10": [-0.49, 0.0, 13.0, 13.1, 13.1], "optB88-vdW": [-0.45, 0.03, 13.0, 13.1, 13.1], "RPBE": [-0.43, 0.02, 13.0, 13.1, 13.1], "bonds_at_the_saddle": "H–H 1.18 Å", "log10_prefactor": 13.2}, {"step": "C2* + H* → CHC*", "times": "15/2", "rev-vdW-DF2": [-0.17, 1.03, 2.5, 4.4, 5.8], "r²SCAN+rVV10": [-0.06, 1.13, 1.4, 3.5, 5.0], "optB88-vdW": [-0.21, 1.05, 2.2, 4.2, 5.6], "RPBE": [-0.25, 1.02, 2.5, 4.4, 5.8], "bonds_at_the_saddle": "C–H 1.57 Å", "log10_prefactor": 13.4}, {"step": "CHC* + H* → CH2C*", "times": "15/2", "rev-vdW-DF2": [0.06, 1.02, 2.1, 4.0, 5.4], "r²SCAN+rVV10": [0.22, 1.08, 1.5, 3.6, 5.0], "optB88-vdW": [-0.02, 1.03, 2.0, 4.0, 5.3], "RPBE": [-0.03, 1.02, 2.1, 4.1, 5.4], "bonds_at_the_saddle": "C–H 1.51 Å", "log10_prefactor": 13.0}, {"step": "CH2C* + H* → CH2CH*", "times": "15/2", "rev-vdW-DF2": [-0.13, 0.38, 8.8, 9.6, 10.1], "r²SCAN+rVV10": [-0.15, 0.38, 8.8, 9.5, 10.1], "optB88-vdW": [-0.12, 0.38, 8.8, 9.6, 10.1], "RPBE": [-0.25, 0.38, 8.8, 9.6, 10.1], "bonds_at_the_saddle": "C–H 1.71 Å", "log10_prefactor": 12.9}, {"step": "CH2CH* + H* → C2H4*", "times": "15/2", "rev-vdW-DF2": [-0.27, 0.45, 8.0, 8.9, 9.6], "r²SCAN+rVV10": [-0.22, 0.49, 7.6, 8.6, 9.3], "optB88-vdW": [-0.37, 0.46, 7.9, 8.8, 9.5], "RPBE": [-0.41, 0.45, 8.1, 9.0, 9.6], "bonds_at_the_saddle": "C–H 1.71 Å", "log10_prefactor": 12.9}, {"step": "C2H4* → C2H4(g)", "times": "15/2", "rev-vdW-DF2": [1.1, 1.1, 5.1, 6.9, 8.2], "r²SCAN+rVV10": [1.27, 1.27, 3.3, 5.5, 7.0], "optB88-vdW": [1.03, 1.03, 5.8, 7.6, 8.8], "RPBE": [0.45, 0.45, 12.0, 12.7, 13.1], "log10_prefactor": 16.6}, {"step": "Cl* + H* → HCl*", "times": "3", "rev-vdW-DF2": [1.51, 1.58, -2.6, 0.3, 2.4], "r²SCAN+rVV10": [1.77, 1.77, -4.4, -1.1, 1.1], "optB88-vdW": [1.45, 1.56, -2.5, 0.4, 2.5], "RPBE": [1.17, 1.42, -0.9, 1.7, 3.5], "bonds_at_the_saddle": "Cl–H 1.52 Å", "log10_prefactor": 14.2}, {"step": "HCl* → HCl(g)", "times": "3", "rev-vdW-DF2": [0.25, 0.25, 11.3, 11.6, 11.9], "r²SCAN+rVV10": [0.26, 0.26, 11.2, 11.6, 11.8], "optB88-vdW": [0.28, 0.28, 10.9, 11.4, 11.6], "RPBE": [-0.01, 0.0, 13.0, 13.1, 13.1], "log10_prefactor": 13.9}, {"step": "H* + O* → OH*", "times": "6", "rev-vdW-DF2": [0.38, 1.21, 0.5, 2.8, 4.3], "r²SCAN+rVV10": [0.43, 1.32, -0.6, 1.8, 3.5], "optB88-vdW": [0.4, 1.25, 0.2, 2.5, 4.1], "RPBE": [0.31, 1.19, 0.8, 3.0, 4.5], "bonds_at_the_saddle": "O–H 1.29 Å", "log10_prefactor": 13.4}, {"step": "OH* + H* → H2O*", "times": "6", "rev-vdW-DF2": [0.64, 1.16, 1.1, 3.3, 4.8], "r²SCAN+rVV10": [0.76, 1.33, -0.7, 1.8, 3.5], "optB88-vdW": [0.64, 1.16, 1.2, 3.3, 4.8], "RPBE": [0.38, 1.0, 2.9, 4.7, 6.0], "bonds_at_the_saddle": "O–H 1.39 Å", "log10_prefactor": 13.5}, {"step": "H2O* → H2O(g)", "times": "6", "rev-vdW-DF2": [0.53, 0.53, 10.1, 10.9, 11.4], "r²SCAN+rVV10": [0.6, 0.6, 9.4, 10.3, 10.9], "optB88-vdW": [0.55, 0.55, 9.9, 10.7, 11.3], "RPBE": [0.17, 0.17, 13.0, 13.1, 13.1], "log10_prefactor": 15.5}]}]}, "competing_reactions": {"fastest_steps_of_each_reactant_and_ligand": {"Rh(acac)3*": [{"step": "Rh(acac)3* → Rh(acac)3(g)", "rev-vdW-DF2": [1.55, 1.55, 5.8, 8.8, 10.8], "r²SCAN+rVV10": [2.05, 2.05, 0.5, 4.4, 7.1], "optB88-vdW": [1.6, 1.6, 5.3, 8.3, 10.4], "RPBE": [-1.96, 0.0, 13.0, 13.1, 13.1], "log10_prefactor": 22.4}, {"step": "Rh(acac)3* + H* → Rh(acac)2* + Hacac*", "note": "Its top is the highest of several saddles.", "rev-vdW-DF2": [-1.74, 1.06, 2.9, 4.9, 6.3], "r²SCAN+rVV10": [-1.48, 1.1, 2.6, 4.6, 6.1], "optB88-vdW": [-1.82, 0.95, 4.1, 5.9, 7.1], "RPBE": [-1.32, 0.77, 6.0, 7.5, 8.5], "bonds_at_the_saddle": "Rh–O 2.33 Å, O–H 2.55 Å", "log10_prefactor": 14.3}, {"step": "Rh(acac)3* → Rh(acac)2* + acac*", "values": "as above"}], "AlCl3*": [{"step": "AlCl3* → AlCl2* + Cl*", "rev-vdW-DF2": [-0.16, 0.0, 12.9, 12.9, 12.8], "r²SCAN+rVV10": [-0.18, 0.0, 13.0, 13.1, 13.1], "optB88-vdW": [-0.12, 0.02, 12.5, 12.5, 12.6], "RPBE": [-0.13, 0.06, 12.2, 12.3, 12.3], "bonds_at_the_saddle": "Al–Cl 2.92 Å", "log10_prefactor": 12.9}, {"step": "AlCl3* → AlCl3(g)", "rev-vdW-DF2": [1.94, 1.94, -3.5, -0.1, 2.3], "r²SCAN+rVV10": [2.15, 2.15, -5.7, -1.9, 0.7], "optB88-vdW": [1.94, 1.94, -3.5, -0.1, 2.2], "RPBE": [0.94, 0.94, 7.1, 8.6, 9.7], "log10_prefactor": 16.9}], "H2*": [{"step": "H2* → 2 H*", "values": "as above"}, {"step": "H2* → H2(g)", "values": "as above"}], "acac*": [{"step": "acac* → CH3C(O)CC(CH3)O* + H*", "values": "as above"}, {"step": "acac* → CH3CCHC(CH3)O* + O*", "rev-vdW-DF2": [-0.1, 0.39, 9.0, 9.7, 10.1], "r²SCAN+rVV10": [-0.17, 0.42, 8.7, 9.4, 9.9], "optB88-vdW": [-0.17, 0.31, 9.9, 10.4, 10.7], "RPBE": [-0.15, 0.47, 8.2, 9.0, 9.5], "bonds_at_the_saddle": "C–O 1.95 Å", "log10_prefactor": 13.1}, {"step": "acac* → CH3C(CH)O* + CH3CO*", "rev-vdW-DF2": [0.08, 0.65, 6.8, 8.0, 8.8], "r²SCAN+rVV10": [-0.03, 0.63, 7.0, 8.2, 9.0], "optB88-vdW": [0.06, 0.62, 7.2, 8.3, 9.0], "RPBE": [-0.17, 0.47, 8.7, 9.5, 10.1], "bonds_at_the_saddle": "C–C 2.08 Å", "log10_prefactor": 13.7}]}, "the_precursor_alone": {"about": "One dose and purge of the precursor on the clean face at 400 °C, in rev-vdW-DF2's simulation.", "gases_given_off_less_taken_up_per_nm2": {"H2(g)": 2.7, "Rh(acac)3(g)": -0.28, "CO(g)": 0.0086}, "left_on_each_nm2": {"O*": 1.7, "C2*": 0.98, "CCCHCC*": 0.44, "Rh*": 0.19}, "one_of_its_routes": "Rh(acac)3(g) → Rh* + 3 CCCHCC* + 9 H2(g) + 6 O*", "steps": [{"step": "Rh(acac)3(g) → Rh(acac)3*", "values": "as above"}, {"step": "Rh(acac)3* → Rh(acac)2* + acac*", "values": "as above"}, {"step": "Rh(acac)2* → Rh(CH3C(O)CC(CH3)O)(acac)* + H*", "values": "as above"}, {"step": "Rh(CH3C(O)CC(CH3)O)(acac)* → Rh(acac)* + CH3C(O)CC(CH3)O*", "values": "as above"}, {"step": "Rh(acac)* → Rh(CH3C(O)CC(CH3)O)* + H*", "values": "as above"}, {"step": "Rh(CH3C(O)CC(CH3)O)* → Rh* + CH3C(O)CC(CH3)O*", "values": "as above"}, {"step": "acac* → CH3C(O)CC(CH3)O* + H*", "values": "as above"}, {"step": "CH3C(O)CC(CH3)O* → CH3CCC(CH3)O* + O*", "times": "3", "values": "as above"}, {"step": "CH3CCC(CH3)O* → CH3CCCCH3* + O*", "times": "3", "values": "as above"}, {"step": "CH3CCCCH3* → CH3CCCCH2* + H*", "times": "3", "values": "as above"}, {"step": "CH3CCCCH2* → CH3CC* + CH2C*", "times": "3", "values": "as above"}, {"step": "CH3CC* → CH2CC* + H*", "times": "3", "values": "as above"}, {"step": "CH2CC* → CHCC* + H*", "times": "3", "values": "as above"}, {"step": "CH2C* → CHC* + H*", "times": "3", "values": "as above"}, {"step": "CHC* → C2* + H*", "times": "3", "values": "as above"}, {"step": "CHCC* + C2* → CCCHCC*", "times": "3", "rev-vdW-DF2": [-0.77, 1.09, 1.4, 3.4, 4.8], "r²SCAN+rVV10": [-0.61, 1.24, -0.2, 2.1, 3.7], "optB88-vdW": [-0.74, 1.13, 1.0, 3.1, 4.5], "RPBE": [-0.91, 1.1, 1.2, 3.3, 4.7], "bonds_at_the_saddle": "C–C 2.00 Å", "log10_prefactor": 13.0}, {"step": "2 H* → H2*", "times": "9", "values": "as above"}, {"step": "H2* → H2(g)", "times": "9", "values": "as above"}]}, "by_thermodynamics": {"about": "Each reactant's most favourable overall reaction by itself or with the film, whatever its rate, among the calculated solids and this network's gases, by rev-vdW-DF2's free energy at 300 °C.", "Rh(acac)3": {"reaction": "4 RhAl(s) + Rh(acac)3(g) → 2 Al2O3(s) + 5 Rh(s) + 39/4 C(s) + 21/4 CH4(g)", "electronic energy, and free energy at 200, 300 and 400 °C with each gas at 1 bar, in eV": {"rev-vdW-DF2": [-16.1, -18.18, -18.53, -18.85], "r²SCAN+rVV10": [-16.88, -18.96, -19.31, -19.63], "optB88-vdW": [-17.18, -19.26, -19.6, -19.93], "RPBE": [-12.14, -14.22, -14.56, -14.89]}, "agreement": "The functionals agree on the sign at 300 °C, where they differ by up to 5.04 eV, or 28% of its mean size."}, "AlCl3": {"reaction": "AlCl3(g) → 1/2 [AlCl3]2(g)", "electronic energy, and free energy at 200, 300 and 400 °C with each gas at 1 bar, in eV": {"rev-vdW-DF2": [-0.63, -0.22, -0.14, -0.06], "r²SCAN+rVV10": [-0.72, -0.3, -0.23, -0.15], "optB88-vdW": [-0.65, -0.24, -0.16, -0.08], "RPBE": [-0.46, -0.05, 0.03, 0.11]}, "agreement": "The functionals disagree on the sign at 300 °C, where they differ by up to 0.26 eV, or 186% of its mean size."}, "H2": "none"}, "decomposition_in_the_gas": {"method": "Single points in Gaussian bases in our DFT code, on PBE0-D3(BJ) structures, for the single steps that a search with the learned potential OrbMol-v2 found likeliest. Saddles have transition-state theory's rates, and bonds that break without one a ceiling, from rejoining at every collision. The rates are for 10 Pa of the vapour in 100 Pa of N2, and are forward ones alone, so less is lost where the products rejoin. Surfaces, chains and routes of several steps aren't counted, and can be far faster. Against 5 measured rates of silanes' and aluminium alkyls' eliminations at high pressure, the rates were off by a mean factor of 18.1 in ωB97M-V, 19.8 in PBE0-D3(BJ) and 86.0 in r²SCAN-D4. As free-energy barriers, in ωB97M-V, 8 differences between them of over 0.2 eV (0.68 on average) were 29% off, and 100% had the right sign. So ωB97M-V missed our pass mark (tenfold, with differences under 50% off and 85% right in sign). No transition metal's rate was checked, nor the slowing at low pressure. These rates aren't in the simulation.", "Rh(acac)3": {"fastest_at_400_°C": "Rh(acac)3 → Rh(acac)2 + acac", "log10 of a ceiling on the calculated channels' forward rate per second at 200, 300 and 400 °C": {"ωB97M-V": [-8.3, -3.0, 0.8], "PBE0-D3(BJ)": [-8.3, -2.9, 0.8], "r²SCAN-D4": [-11.1, -5.8, -1.7], "ωB97M(2)": [-11.8, -5.9, -1.7]}}, "AlCl3": {"fastest_at_400_°C": "AlCl3 → AlCl2 + Cl", "log10 of a ceiling on the calculated channels' forward rate per second at 200, 300 and 400 °C": {"ωB97M-V": [-40.4, -30.4, -24.0], "PBE0-D3(BJ)": [-38.6, -28.8, -22.6], "r²SCAN-D4": [-38.8, -29.1, -22.9], "ωB97M(2)": [-39.3, -29.6, -23.4], "CCSD(T)": [-39.3, -29.6, -23.4]}, "notes_on_the_results": {"doubts": ["The splitting of Al2Cl6 isn't counted as decomposition. In ωB97M-V, 0.134% of the formula units in 10 Pa are single AlCl3 at 100 °C, and 99.8% at 400 °C. The total lacks their reactions with each other, and the oligomers' own channels."]}}, "H2": {"fastest_at_400_°C": "H2 → 2 H", "log10 of a ceiling on the calculated channels' forward rate per second at 200, 300 and 400 °C": {"ωB97M-V": [-39.8, -31.6, -25.8], "PBE0-D3(BJ)": [-38.0, -30.1, -24.5], "r²SCAN-D4": [-39.4, -31.3, -25.6], "ωB97M(2)": [-39.8, -31.6, -25.8], "CCSD(T)": [-40.2, -31.9, -26.1]}}}}, "simulated_growth": {"about": "Simulated every 25 °C. Growth is the metal's atoms a nm² in the last cycle, and counts from 0.15. It's unlimited, as in chemical vapour deposition, if it's over 30 or if a dose of the precursor by itself still deposits over a quarter as much after 200 to 1,900 s of it, on the shared steps, which lack any traps or routes that this cycle's add. That deposit may then still be changing, by tenfold or more. What one reactant deposits otherwise is named at about that share, and etching is a net loss of the metal. Such rates assume an endless supply of gas. Self-limited growth needn't be saturated, since the cycle may clear the residues that stop a reactant by itself. A window is where growth is self-limited, the metal's share of the deposit is within 9 at.% of the film's, the precursor doesn't go on depositing with its residues, and no foreign solid is named. One is named only if it's favoured at the end of every dose (in unlimited growth, of the precursor's), among the elements and the incomplete set of compounds, nearly all binary, that were calculated. The face also has to hold over one atom a nm² of each of its foreign elements, even if only in whole ligands, so a solid may be favoured within a window too. Of several, the one that gains most for each of its atoms is named, though another may be more stable. Wherever growth passed those tests as self-limited, up to five cycles were also run with the precursor's dose 100 times as long, and likewise with that of any co-reactant with Al or Zn. The precursor's part of a deposit is its metal, and that co-reactant's is all the rest. Unless that part was then under 4.5 atoms a nm², or under 7.5 times the usual growth, whole runs followed with the dose 10 and 100 times as long, and one that swings gives its mean. A rise from one length to the next is steep if each usual dose's length adds over 0.15 atoms a nm², and over a quarter of the usual growth. Growth doesn't count as self-limited where that part passes 45 atoms a nm² (80 for the precursor on a metal, with a co-reactant of Si or B, or with one of Al or Zn where the precursor alone deposits under 0.15) with or after a steep rise, even if it then levels off. Where the hundredfold dose gave under 45, but over 13.5 and over 22.5 times the usual growth, a dose 1,000 times as long was run too, which counts only if its own rise is steep. All those runs start from the clean face, which a longer dose can poison sooner, so a rise can be missed. The amounts are given up to 400 °C, and not for the further runs. All four functionals put every checked deposition from a halide, a carbonyl or RuO4 too far uphill, by about half of its enthalpy's mean size, so a lack of growth, or etching, may be false even where they agree.", "doubt": "The precursor's carbon has no sink in the model's main runs, so any that stays shuts the face, and limits the growth by assumption. A lack of deposition by the precursor alone, or a window's upper end, is therefore no sign that it's stable. In the other limit, if its carbon can also become graphite with no barrier, which may be too easy, the precursor alone still stops up to 650 °C in rev-vdW-DF2. Other residues, or fragments that don't reach bare C, can still shut the face, so that is no sign of stability either.", "rev-vdW-DF2": {"outcomes": {"50 to 425 °C": "no growth of RhAl, with solid Al2O3 favoured", "450 to 475 °C": "self-limited growth, with solid Al2O3 favoured", "500 to 625 °C": "self-limited growth", "650 °C": "self-limited growth, off the film's composition"}, "°C": [100, 150, 200, 250, 300, 350, 400], "Rh in a cycle": [0, 0, 0, 0, 0, 0.019, 0.065], "Al in a cycle": [0, 0, 0, 0, 0, 0.019, 0.065], "Rh from the precursor alone, with no sink for its carbon": [0, 0, 0, 0, 0, 0, 0], "Rh from the precursor alone, if its residues can form solids, and its carbon graphite, with no barrier": [0, 0, 0, 0, 0, 0, 0], "C left in broken ligands by its first dose": [6.0, 6.1, 5.4, 5.1, 4.8, 4.5, 4.2], "at_400_°C_where_the_cycles_give_no_growth": {"left_on_each_nm2": {"AlCl*": 3.7, "O*": 3.1, "Al*": 0.1}, "most_limiting_step": "OH* + H* → H2O*, in the dose and purge of H2. Its barrier on the bare face is 1.16 eV. Made ten times faster both ways, it raises the growth a few cycles later from 0.065 to 0.23, the most of 41 tried that pile up no residue. Over the last 20 of 200 more cycles the mean growth is 0.23 with that haste, and 0.065 without."}}, "r²SCAN+rVV10": {"outcomes": {"50 to 475 °C": "no growth of RhAl, with solid Al2O3 favoured", "500 to 525 °C": "self-limited growth, with solid Al2O3 favoured", "550 to 650 °C": "self-limited growth"}, "°C": [100, 150, 200, 250, 300, 350, 400], "Rh in a cycle": [0, 0, 0, 0, 0, 0.011, 0.038], "Al in a cycle": [0, 0, 0, 0, 0, 0.011, 0.038], "Rh from the precursor alone, with no sink for its carbon": [0, 0, 0, 0, 0, 0, 0], "Rh from the precursor alone, if its residues can form solids, and its carbon graphite, with no barrier": [0, 0, 0, 0, 0, 0, 0], "C left in broken ligands by its first dose": [4.4, 8.4, 8.1, 6.8, 6.1, 5.3, 4.9], "at_400_°C_where_the_cycles_give_no_growth": {"left_on_each_nm2": {"AlCl*": 5.8, "O*": 3.5}, "most_limiting_step": "OH* + H* → H2O*, in the dose and purge of H2. Its barrier on the bare face is 1.33 eV. Made ten times faster both ways, it raises the growth a few cycles later from 0.038 to 0.19, the most of 42 tried that pile up no residue. Over the last 20 of 200 more cycles the mean growth is 0.19 with that haste, and 0.038 without."}}, "optB88-vdW": {"outcomes": {"50 to 550 °C": "no growth of RhAl, with solid Al2O3 favoured", "575 °C": "self-limited growth, with solid Al2O3 favoured", "600 to 625 °C": "self-limited growth, off the film's composition, with solid Al2O3 favoured", "650 °C": "self-limited growth, off the film's composition"}, "°C": [100, 150, 200, 250, 300, 350, 400], "Rh in a cycle": [0, 0, 0, 0, 0, 0, 0.0064], "Al in a cycle": [0, 0, 0, 0, 0, 0, 0.0064], "Rh from the precursor alone, with no sink for its carbon": [0, 0, 0, 0, 0, 0, 0], "Rh from the precursor alone, if its residues can form solids, and its carbon graphite, with no barrier": [0, 0, 0, 0, 0, 0, 0], "C left in broken ligands by its first dose": [8.5, 7.8, 6.3, 6.3, 6.0, 5.7, 5.3], "at_400_°C_where_the_cycles_give_no_growth": {"left_on_each_nm2": {"O*": 3.9, "AlCl*": 3.9, "Al*": 0.058}, "most_limiting_step": "OH* + H* → H2O*, in the dose and purge of H2. Its barrier on the bare face is 1.16 eV. Made ten times faster both ways, it raises the growth a few cycles later from 0.0064 to 0.048, the most of 48 tried that pile up no residue. Over the last 20 of 200 more cycles the mean growth is 0.048 with that haste, and 0.0064 without."}}, "RPBE": {"outcomes": {"50 to 650 °C": "no growth of RhAl"}, "°C": [100, 150, 200, 250, 300, 350, 400], "Rh in a cycle": [0, 0, 0, 0, 0, 0, 0], "Al in a cycle": [0, 0, 0, 0, 0, 0, 0], "Rh from the precursor alone, with no sink for its carbon": [0, 0, 0, 0, 0, 0, 0], "Rh from the precursor alone, if its residues can form solids, and its carbon graphite, with no barrier": [0, 0, 0, 0, 0, 0, 0], "still_changing_in_the_last_cycle": "550 °C", "where_the_film_loses_almost_only_Al,_which_can't_last": "575 to 600 °C", "C left in broken ligands by its first dose": [0, 0, 0, 0, 0, 0, 0], "at_400_°C_where_the_cycles_give_no_growth": {"left_on_each_nm2": {}}}, "rev-vdW-DF2, if every adsorbate crowds every other": {"50 to 75 °C": "no growth of RhAl", "100 °C": "no growth of RhAl, with solid Al2O3 favoured", "125 to 150 °C": "no growth of RhAl", "175 to 450 °C": "no growth of RhAl, with solid Al2O3 favoured", "475 °C": "self-limited growth, with solid Al2O3 favoured", "500 to 575 °C": "self-limited growth", "600 to 650 °C": "no growth of RhAl"}, "rev-vdW-DF2, if a metal atom can join or leave the film with one halogen, as at a kink": {"50 to 425 °C": "no growth of RhAl, with solid Al2O3 favoured", "450 to 475 °C": "self-limited growth, with solid Al2O3 favoured", "500 to 625 °C": "self-limited growth", "650 °C": "self-limited growth, off the film's composition"}}, "one_simulated_cycle": {"about": "Cycle 100 of rev-vdW-DF2's simulation at 450 °C, on each nm². Only the largest amounts are given.", "doses": [{"dose": "Rh(acac)3", "gases_given_off_less_taken_up": {"H2(g)": 1.6, "Rh(acac)3(g)": -0.15, "CO(g)": 0.084}, "left_after_its_purge": {"O*": 2.6, "AlCl*": 1.5, "C2*": 1.0}, "change_in_solids": {"RhAl(s)": 0.15}}, {"dose": "AlCl3", "gases_given_off_less_taken_up": {"AlCl3(g)": -0.17, "HCl(g)": 0.034, "CO(g)": 0.031, "AlCl(g)": 0.021}, "left_after_its_purge": {"O*": 2.6, "AlCl*": 1.7, "C2*": 1.1, "Cl*": 0.27}, "change_in_solids": {}}, {"dose": "H2", "gases_given_off_less_taken_up": {"H2(g)": -3.2, "C2H4(g)": 1.1, "H2O(g)": 0.81, "HCl(g)": 0.47}, "left_after_its_purge": {"O*": 1.8, "AlCl*": 1.5, "Al*": 0.19}, "change_in_solids": {}}]}, "simulated_window_up_to_400_°C": {"rev-vdW-DF2": "none", "r²SCAN+rVV10": "none", "optB88-vdW": "none", "RPBE": "none", "agreement": "No functional has one.", "rev-vdW-DF2, if every adsorbate crowds every other": "none", "rev-vdW-DF2, if a metal atom can join or leave the film with one halogen, as at a kink": "none"}}